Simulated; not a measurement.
{"step": "RhF2* → RhF* + F*", "face": "MnP-type RhSi(011)", "about": "Part of a network of reactions for the thermal atomic layer deposition of RhSi on itself. The slab was cut from the crystal at rev-vdW-DF2's lattice (a = 5.570, b = 3.107, c = 6.393 Å), and is 7.0 Å thick, with its lowest 50% of atoms held and Si outermost. In rev-vdW-DF2 it had the lowest surface energy of 38 endings of 9 low-index faces that aren't polar, each in its smallest cell, at chemical potentials midway between those of the film's equilibria with its two neighbouring solids. In rev-vdW-DF2's tests of this slab with Cl, CO and an adatom, a finer k-mesh than the energies' moved an energy of adsorption by up to 0.02 eV (1.2%), and more held layers by 0.05 eV (3.8%), where the percentages are of those energies' mean size. The film is taken to be this form of the crystal, though it may grow in another, or be amorphous.", "method": "Plane-wave PAW DFT in our DFT code. rev-vdW-DF2 made the structures and vibrations, from starts that learned potentials proposed, and r²SCAN+rVV10, optB88-vdW and RPBE are single points on those structures. optB88-vdW is close kin to rev-vdW-DF2, so their agreement shows little, and RPBE has no dispersion, so it binds large fragments too weakly. A star marks what is adsorbed. Each fragment is alone in its cell on a clean face, where a film that grows is crowded and rough. Energies are electronic, with no zero-point energy unless they say so. The slab is Rh48Si48, with its lowest 48 atoms held, in a cell of 1.58 nm² by 22.5 Å, with a dipole correction. Its k-mesh is 2×2 shifted for structures and 2×2 shifted for energies, which are extrapolated from a Gaussian smearing of 0.2 eV. Each energy had a search for lower electronic states. rev-vdW-DF2's also tested for a magnet, and the other methods have spin only where it found one. Wavenumbers are with the slab held still, so by the reduced mass the stretch of a bond to one of its atoms is too low, by up to about half where that atom is much the lighter. Reactants and products are each at their lowest found, and apart, from runs that aren't among those timed here. Atoms count as bonded within 1.22 times the sum of their covalent radii plus 0.1 Å, and hollows of different stacking aren't told apart.", "search": "The learned potential PET-MAD began 18 scans and 40 guesses with the bonds half made, and refined the lowest, which it also tried at 24 other places. Another learned potential climbed from 32 copies of the lowest tops. DFT tried 1 of the lowest paths, and a lower one may exist. Moves between sites and conformers are taken to be faster than the step. One calculator jumped between all these structures, which is the likely cause of any warning on its trajectory's energy.", "known_errors": ["Against 15 barriers of small molecules on Ru, Rh, Ir and NiAl, derived from measurements (three are those of functionals that match molecular beams, one of them RPBE), the mean absolute error was 0.41 eV (46% of the mean size) in rev-vdW-DF2, 0.50 (55%) in r²SCAN+rVV10, 0.35 (39%) in optB88-vdW and 0.16 (18%) in RPBE. On average rev-vdW-DF2 put the 7 from the gas 0.56 eV (77%) too low, the 5 splittings on the surface 0.29 eV (31%) too low and the 3 recombinations 0.28 eV (22%) too high. In rev-vdW-DF2, 29 differences between them of over 0.2 eV (0.87 on average) were 58% off, and 86% had the right sign. So rev-vdW-DF2 missed our pass mark (0.2 eV and 25%, with differences under 50% off and 85% right in sign). RPBE met it. Trends between faces are barely tested. No measured case had a halogen, a precursor or a large ligand, or was on Mo or a silicide.", "In all 26 whole reactions that were checked against tabulated enthalpies (of metal halides, carbonyls and RuO₄), all four methods put the way from the gaseous precursor to the film too far uphill, by a mean 1.6 to 1.9 eV a molecule (47% to 57% of the mean size). Their spread doesn't show this error, and how it's shared among the steps is unknown.", "A random 162 steps were searched again on PET-MAD alone, about three times as hard and from another seed. In rev-vdW-DF2 its top was over 0.1 eV lower (about 14% of a typical barrier) in 24, and that much higher in 11. Only 10 of the lower ones were converged saddles that lead to the products, and those were at most 0.5 eV lower.", "As a test of the program alone, VASP made r²SCAN+rVV10 single points on the same structures for 1099 steps of smaller fragments without spin. Its barriers differed from our DFT code's by a mean 0.004 eV (0.6% of their mean size), and by at most 0.03."], "outcome": "On the lowest proposed path DFT found no saddle, and its start relaxed straight to the products. The top is no stationary point: DFT relaxed it with its reacting coordinates held where PET-MAD's path was highest, and with springs on any other bond within the adsorbate that was about to part.", "rates": {"about": "By transition-state theory, at kT/h over the highest in free energy of the top and the two sides, with no tunnelling, diffusion or count of equivalent paths. Where two fragments meet, a constant is per site, and is to be multiplied by both coverages. The adsorbate's atoms vibrate harmonically on a rigid slab, with imaginary modes and those under 50 cm⁻¹ raised to that, which understates the entropy of what is loosely bound.", "°C": [200, 300, 400], "backward": {"rev-vdW-DF2_zero_point_change_to_the_top_eV": -0.02, "rev-vdW-DF2_prefactor_over_the_top_at_300_°C_per_s": "3.8e+12", "log10_rate_constant_per_s": {"rev-vdW-DF2": [-3.4, -0.6, 1.4], "r²SCAN+rVV10": [-1.0, 1.4, 3.0], "optB88-vdW": [-3.5, -0.7, 1.3], "RPBE": [-3.8, -1.0, 1.1], "range": [2.8, 2.4, 1.9], "range_without_RPBE": [2.5, 2.1, 1.7]}}}, "in_rev-vdW-DF2": {"apart": {"RhF*": "Rh to 2 Rh and 2 Si; F to 1 Si", "F*": "F to 1 Si"}, "along_the_path": {"top": {"eV_against_the_top_on_the_structures_mesh": 0.0, "parting_Rh1–F2_Å": 2.27, "bonded": "Rh to 2 Rh and 2 Si; F to 1 Si (×2)"}, "after": {"eV_against_the_top_on_the_structures_mesh": -0.87, "parting_Rh1–F2_Å": 2.62, "bonded": "Rh to 3 Rh and 2 Si; F to 1 Si (×2)"}}, "at_the_top": {"bonds_to_the_slab_Å": {"Rh1–Si(s)": [2.37, 2.45], "Rh1–Rh(s)": [2.77, 2.79], "F2–Si(s)": [1.71], "F3–Si(s)": [1.72]}, "own_bonds_Å": {"Rh1–F2": 2.27, "Rh1–F3": 2.23}, "bader_charge_e": -1.58, "bader_charges_e": {"Rh1": 0.06, "F2": -0.82, "F3": -0.81}, "work_function_eV": {"clean": 4.84, "with_it": 4.87}, "d_band_centre_of_the_bonded_atoms_when_clean_eV": -2.06, "moment_of_the_cell_μB": 1.33, "largest_move_of_a_slab_atom_Å": 0.26, "wavenumbers_cm-1": "57 76 90 111 140 209 261 476 486", "structure_Å": "Rh1 0.00 0.00 1.72; F2 -0.57 -2.19 1.87; F3 0.21 2.21 1.88; Rh(s) 1.03 -0.49 -0.80; Rh(s) -1.55 0.50 -0.55; Si(s) -0.88 -1.75 0.25; Si(s) 0.44 1.79 0.23"}}, "notes": ["RhF2* has no energy, as it relaxed to Rh* + 2 F*."], "doubts": ["Some of these results are doubtful; see the notes after them."], "notes_on_the_results": {"doubts": ["RhF* is 0.32 eV higher in rev-vdW-DF2 in the lowest pose found with no bond past the usual limit."]}, "run_times": ["a search for a fragment's poses with the learned potential PET-MAD (99 atoms): 373 s on 16 vCPUs (AMD EPYC).", "a search for a step's saddles with the learned potential PET-MAD (99 atoms): 976 s on 16 vCPUs (AMD EPYC).", "rev-vdW-DF2 search for a saddle and its ends in our DFT code, with the learned potential PET-MAD choosing the steps (99 atoms): 2,159 s on 16 vCPUs (Intel Xeon).", "rev-vdW-DF2 relaxation of a slab in our DFT code (96 atoms): 34 s on 16 vCPUs (AMD EPYC).", "rev-vdW-DF2 single point on a slab in our DFT code, with a search for lower electronic states, 3 runs (96 to 99 atoms): 20 to 353 s each on 16 vCPUs (AMD EPYC).", "r²SCAN+rVV10 single point on a slab in our DFT code, with a search for lower electronic states, 2 runs (96 to 99 atoms): 98 to 333 s each on 16 vCPUs (AMD EPYC).", "optB88-vdW single point on a slab in our DFT code, with a search for lower electronic states, 2 runs (96 to 99 atoms): 34 to 297 s each on 16 vCPUs (AMD EPYC).", "RPBE single point on a slab in our DFT code, with a search for lower electronic states, 2 runs (96 to 99 atoms): 19 to 243 s each on 16 vCPUs (AMD EPYC).", "searches for saddles and their ends with a learned potential, and not DFT (99 atoms): 19 s on one shared H100.", "rev-vdW-DF2 force constants of an adsorbate by finite differences in our DFT code (99 atoms): 454 s on 16 vCPUs (AMD EPYC)."]}